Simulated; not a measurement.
{"formula": "Ca3Si2O7", "space_group": "P2_1/c", "property": "large polarons", "method": {"name": "r²SCAN, by Fröhlich's model and Feynman's solution of it, from the band masses, the Born charges and the vibrations at Γ", "program": "dft", "known_error": "In our tests on six simple semiconductors and halides, the electrons' coupling lay within 20% of the value that follows from measurements in five (listed by Devreese, arXiv:cond-mat/0004497) and was half of it in CuCl (whose measured phonon we took from memory), and holes, edges of d or f bands and compounds of Pb, Bi or Po weren't tested."}, "notes": ["Masses are in electron masses, at the polar phonons' energy from each band edge, and α is the Fröhlich coupling. The model leaves out short-range forces, which can trap a carrier whatever its α.", "The remaining notes are on the crystal's structure and ground state.", "The gap in r²SCAN is typically 20 to 30% too narrow, by our tests."], "caution": "Some of these results are doubtful; see the notes after them.", "structure": {"cell": {"a": 7.859, "b": 8.89, "c": 10.56, "beta": 119.5}, "sites": [["Ca", "4e", 0.2094, 0.0751, 0.1684], ["Ca", "4e", 0.285, 0.0929, 0.8411], ["Ca", "4e", 0.2896, 0.5587, 0.0089], ["Si", "4e", 0.0161, 0.2156, 0.4102], ["Si", "4e", 0.4324, 0.734, 0.296], ["O", "4e", 0.0266, 0.1036, 0.9015], ["O", "4e", 0.0671, 0.163, 0.5729], ["O", "4e", 0.1568, 0.1415, 0.3569], ["O", "4e", 0.21, 0.6542, 0.2029], ["O", "4e", 0.4213, 0.6021, 0.857], ["O", "4e", 0.451, 0.1021, 0.089], ["O", "4e", 0.4924, 0.2391, 0.3217]], "relaxed_in": "r²SCAN", "starting_structure": "a measured one from the Crystallography Open Database"}, "values": {"electron_frohlich_coupling": 2.85, "electron_polaron_binding_meV": 177, "electron_polaron_mass_m_e": 0.98, "hole_frohlich_coupling": 7.13, "hole_polaron_binding_meV": null, "hole_polaron_mass_m_e": null, "mean_longitudinal_polar_phonon_meV": 60}, "ground_state": {"method": "r²SCAN", "program": "dft", "energy_above_hull_meV_per_atom": 5, "magnetic_order": "none"}, "notes_on_the_results": {"notes": ["ε∞ is 2.80 and ε₀ is 9.04, and 1/ε∞ − 1/ε₀, as a mean over directions, is 0.245. The longitudinal polar modes that screen most lie between 31 and 130 meV. One mean stands for them only roughly.", "Electrons, at Γ: the conductivity mass is 0.54, and α uses ⟨√m⟩² = 0.54. Summed over the polar modes, α is 2.85, and with a mean phonon of 60 meV the length √(ħ/2mω) is 10.8 Å. The polaron is bound by 177 meV, and its mass is 0.98.", "Holes, at Γ: the conductivity mass is 3.1, and α uses ⟨√m⟩² = 3.3. Summed over the polar modes, α is 7.13, and with a mean phonon of 60 meV the length √(ħ/2mω) is 4.4 Å. The polaron is bound by 495 meV, and its mass is 90. With the band's anisotropy, the coupling is taken to add to the polaron's mass as α = 7.90 would in a round band. By direction and band, the masses run from about 2.1 to 8.5 or more, so one mass stands for them only roughly. The polaron's binding and mass count as no value, since so strongly coupled a carrier may well trap itself and hop, which a large polaron's model doesn't describe."]}, "run_times": {"this_property": ["r²SCAN DFPT Γ-point phonons, permittivity and Born charges with their ground state (48 atoms, 16 k-points): 25 min on 16 vCPUs (AMD EPYC).", "r²SCAN single point with band energies (48 atoms, 16 k-points, bands at 105 k-points): 40 s on 16 vCPUs (AMD EPYC).", "Together these used 6.8 vCPU-hours."]}}